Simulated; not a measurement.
{"formula": "KCaTmBr6", "space_group": "P-31c", "property": "orbital make-up of the electronic states", "method": {"name": "r²SCAN+rVV10, with Löwdin's projections of the states", "program": "our DFT code", "known_error": "In our tests on 61 crystals, our DFT code and VASP agreed within 0.05 eV on a centre and 1 point on a share nine times in ten, but another choice of orbitals often changes a share by 10 to 60% of itself, and typically moves a centre by 0.1 eV, or by 0.3 for an early metal's d and 0.7 for a metal's p."}, "notes": ["Our DFT code projects the states on free atoms' orbitals, made orthogonal by Löwdin's method, and our own script averages over energy, so counts and shares are approximate.", "A shell's centre is the mean energy of the middle 80% of its filled states, over all its element's atoms, and its marks are the means around their 10% and 90% points. Its count includes its share of the bonds, so a formally empty shell has one too.", "Energies are from the valence-band top, and states are counted down to −17 eV. A shell may have gaps between its marks, so its centre is a mean and needn't be a level. Weight in a distant band can pull a mark far out, and the centre too.", "The shares of the highest filled and the lowest empty state are means over any states that are degenerate with them. Those within 0.3 eV can differ, since a flatter band nearby can outweigh that state.", "The rest of the states lies in shells that aren't named, such as most elements' outer s, or in no orbital, as between the atoms. Most metals' empty p shells aren't projected on, so their neighbours' counts and shares take in part of that weight.", "The empty d shell of Ca is projected on for the shares, and not for the counts.", "The d shells of Ca and Tm are wide enough to take in part of the neighbours' states, so their weight in the filled states can be too high.", "These states are calculated without spin–orbit coupling, which would split Br 4p.", "The remaining notes are on the crystal's structure and ground state.", "Tm is calculated as trivalent, with its 4f electrons held in the core, so their moment and levels are left out. Its PAW file is pslibrary's, regenerated with an added f projector that was set by agreement with VASP.", "Tm's empty 4f level may really lie below the conduction band, and narrow the gap.", "The gap in r²SCAN+rVV10 is usually too narrow, unless a real 4f level lies inside it."], "values": {"filled_shells": {"K 3p": {"electrons_per_atom": 6.0, "centre_eV": -11.58, "lower_mark_eV": -11.6, "upper_mark_eV": -11.6}, "Tm 5d": {"electrons_per_atom": 1.7, "centre_eV": null, "lower_mark_eV": null, "upper_mark_eV": -1.0}, "Br 4p": {"electrons_per_atom": 5.6, "centre_eV": -1.06, "lower_mark_eV": -2.1, "upper_mark_eV": -0.2}}, "shares_within_0.3_eV_of_the_valence_band_top_percent": {"Br 4p": 98, "Ca 3d": 1, "Tm 5d": 1, "the rest": 1}, "shares_within_0.3_eV_of_the_conduction_band_bottom_percent": {"Tm 5d": 71, "Ca 3d": 10, "Br 4p": 10, "the rest": 9}, "shares_of_the_highest_filled_state_percent": {"Br 4p": 99}, "shares_of_the_lowest_empty_state_percent": {"Tm 5d": 64, "Ca 3d": 16, "Br 4p": 7, "the rest": 13}}, "structure": {"cell": {"a": 7.293, "c": 13.608}, "sites": [["K", "2b", 0, 0, 0], ["Ca", "2c", "1/3", "2/3", 0.25], ["Tm", "2d", "2/3", "1/3", 0.25], ["Br", "12i", 0.0132, 0.3743, 0.6323]], "relaxed_in": "r²SCAN+rVV10", "starting_structure": "a calculated one from the Alexandria database"}, "ground_state": {"method": "r²SCAN+rVV10", "program": "our DFT code", "energy_above_hull_meV_per_atom": 6, "magnetic_order_without_4f_moments": "none"}, "notes_on_the_results": {"notes": ["Part of Tm 5d lies far down, among the s bands, which pull its lower mark down to −13.2 eV, and can pull its centre too, which comes out at −2.87 eV, so neither is given as a value.", "The highest energy at which K 3p holds most of the states is −11.55 eV, and the next band begins 8.90 eV above that."]}, "run_times": {"this_property": ["Our DFT code, r²SCAN+rVV10 single point with density of states, 2 runs (18 atoms, 48 k-points, 324-point k-mesh for the density of states): 16 to 23 s each on 16 vCPUs (AMD EPYC).", "Of these, the runs added for the analysis of the shells (methods run: r²SCAN+rVV10) used 6.1 vCPU-minutes.", "Of these, the runs added for the analysis of the band edges (methods run: r²SCAN+rVV10) used 4.3 vCPU-minutes.", "A calculation may also rest on runs that weren't added for it."]}}